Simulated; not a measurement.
{"formula": "Sc4RhIn3", "space_group": "P4/mmm", "property": "relaxed structure and formation energy", "method": {"name": "r²SCAN", "program": "dft", "known_error": "On alloys and other crystals with few anions or none in our tests, it missed measured formation enthalpies by 0.05 eV per atom and volumes by 1.5% on average. Its competing phases and elements may have used one too. Put on one zero, their energies agreed within 0.13 meV per atom in nine of ten, but about one magnetic run in fifty ended in another state."}, "notes": ["A learned potential took the relaxation's first steps, and DFT finished it. No distortion of lower symmetry was looked for, except any that an order of spins or orbitals brings, so the crystal may be unstable against one.", "The hull is built from a list of measured and predicted phases of these elements, in the same method. Most of those were relaxed by a learned potential and then loosely by DFT, which in a few left the potential's cell as it was.", "In our tests the cohesive energies of 22 transition metals missed by 0.4 eV per atom on average, and a compound carries its elements' errors in proportion.", "The states at the Fermi level are averaged over about 0.1 eV.", "A label such as Sc1 counts that element's sites, in the structure's order.", "The formation energy is relative to hcp Sc (ferromagnetic in r²SCAN, unlike the real metal; the moments lower that metal by about 40 meV per Sc atom), fcc Rh and tetragonal In.", "Our list of phases has no other structure of this formula, so none was compared.", "r²SCAN can give a metal moments that are too large, or that the real one lacks, and can choose the wrong order."], "caution": "Some of these results are doubtful; see the notes after them.", "values": {"formation_energy_eV_per_atom": -0.672, "energy_above_hull_meV_per_atom": 17, "cohesive_energy_eV_per_atom": 4.27, "band_gap_eV": 0.0, "states_at_fermi_level_per_eV_per_atom": 0.55, "unenhanced_sommerfeld_coefficient_mJ_per_K2_per_mol_of_atoms": 1.31, "density_g_per_cm3": 6.22, "volume_Å3_per_atom": 20.93, "magnetic_order": "antiferromagnetic", "kind_of_order_is_decided_in_this_method": false, "net_moment_μB_per_formula_unit": 0.0, "dimensions_of_bonding": 3, "is_polar": false, "nearest_neighbours_Å": {"Sc–Rh": 2.78, "Sc–In": 3.13}, "neighbours": {"Sc1": "4 Rh at 2.78 Å, 5 Sc (4 at 3.19 and 1 at 3.26 Å) and 4 In at 3.19 Å", "Sc2": "8 In (4 at 3.13 and 4 at 3.14 Å) and 4 Sc at 3.19 Å [cuboctahedron]", "Rh": "8 Sc at 2.78 Å and 4 Rh at 3.19 Å [distorted cuboctahedron]", "In1": "8 Sc at 3.14 Å and 4 In at 3.19 Å [cuboctahedron]", "In2": "8 Sc (4 at 3.13 and 4 at 3.19 Å) and 4 In at 3.19 Å [cuboctahedron]"}, "shortest_distances_of_other_pairs_Å": {"Rh–In": 3.88}, "lowest_mixture_of_other_formulas": [{"formula": "Sc11Rh4In9", "space_group": "Cmmm", "share_of_atoms": 0.75, "formation_energy_eV_per_atom": -0.753, "structure_is_from": "Alexandria"}, {"formula": "Sc2In", "space_group": "P6_3/mmc", "share_of_atoms": 0.188, "formation_energy_eV_per_atom": -0.477, "structure_is_from": "the Materials Project"}, {"formula": "ScIn", "space_group": "P4/mmm", "share_of_atoms": 0.062, "formation_energy_eV_per_atom": -0.556, "structure_is_from": "the Materials Project"}], "energy_above_that_mixture_meV_per_atom": 17}, "structure": {"cell": {"a": 3.186, "c": 16.49}, "sites": [["Sc", "2g", 0, 0, 0.0988], ["Sc", "2g", 0, 0, 0.3671], ["Rh", "1c", 0.5, 0.5, 0], ["In", "1d", 0.5, 0.5, 0.5], ["In", "2h", 0.5, 0.5, 0.2354]], "relaxed_in": "r²SCAN", "before_relaxation": {"source": "a calculated one from the Alexandria database", "space_group": "P4/mmm", "cell": {"a": 3.203, "c": 16.478}, "sites": [["Sc", "2g", 0, 0, 0.0999], ["Sc", "2g", 0, 0, 0.3673], ["Rh", "1c", 0.5, 0.5, 0], ["In", "1d", 0.5, 0.5, 0.5], ["In", "2h", 0.5, 0.5, 0.2358]]}}, "notes_on_the_results": {"notes": ["The relaxed crystal is itself among the listed phases, one from Alexandria.", "The magnetic order is undecided, since the lowest states are too close to rank with confidence."]}, "run_times": {"relaxation_and_ground_state": ["The learned potential PET-MAD, first guess at the structure, which DFT may not use (8 atoms): 16 s on 4 vCPUs (AMD EPYC).", "r²SCAN single point, 7 runs: from 12 s (8 atoms, 256 k-points, light settings) to 34 s (16 atoms, 128 k-points, spin-polarised, light settings) on 4 vCPUs (AMD EPYC), summing to 2.8 min.", "r²SCAN single point, 5 runs (16 atoms, spin-polarised): from 13 s (128 k-points, light settings) to 21 s (242 k-points) on 16 vCPUs (AMD EPYC), summing to 80 s.", "r²SCAN relaxation, 3 runs (spin-polarised): from 19 s (8 atoms, 484 k-points, 5 steps) to 28 s (16 atoms, 242 k-points, 5 steps) on 16 vCPUs (AMD EPYC), summing to 70 s.", "r²SCAN single point, 4 runs (16 atoms, 128 k-points, spin-polarised, light settings): 49 to 56 s each on 4 vCPUs (AMD EPYC), summing to 3.5 min.", "r²SCAN single point with band energies (16 atoms, 242 k-points, bands at 113 k-points, spin-polarised): 43 s on 16 vCPUs (AMD EPYC).", "Together these used 78 vCPU-minutes."]}}